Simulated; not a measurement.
{"property": "migration barrier, by several methods", "host": "HfO2", "host_structure": "polar orthorhombic", "defect": "interstitial Ni", "charge": 0, "unpaired_electrons": 0, "definition": "The highest point of the lowest path that was found on which the guest can travel without end in at least one direction, counted from the defect's lowest form (a form is a relaxed local minimum), at a fixed charge and spin. As for diffusion in equilibrium, the path needn't pass through that form, though a guest that starts there has to get out of it first. The guest may take a host atom's site while that atom stays beside it (within 3.3 Å for the lowest form, unless the path has a lower one, and about 4.7 Å on the way, or 0.3 Å more in the larger cell). It leaves out the energy to form the defect, and any trapping at others. That path is r²SCAN's, for travel along [0 0 1]. A rough first look in r²SCAN tried the charges +2, +1 and 0. This one was taken as the lowest of those over part of the gap. It needn't be the stable one at a given Fermi level.", "in_every_method": "The structures are r²SCAN's, in fixed supercells on the host's r²SCAN lattice, and the other methods' values are at those. A method shares the doubts of those that it builds on. There is no zero-point, thermal or spin–orbit term, and the two functionals have no added dispersion term. The values are for supercells with no spin polarisation, and a state with opposite moments on two parts of the defect can be lower.", "check_against_measurements": "The only measured barriers of interstitials in oxides were of H, Li and He in TiO₂, SnO₂ and In₂O₃. The methods agreed far better with each other than with those. The search can miss a lower form or path, which no later method would mend, and a measured barrier can include trapping or be along a harder direction.", "methods": [{"method": "r²SCAN", "program": "dft", "how": "Plane-wave PAW DFT, on the host's r²SCAN lattice, with the supercell fixed and all atoms free. Forms were relaxed from many starts and joined by climbing-image elastic bands, in r²SCAN at 420 eV, in 96 sites with one mean-value k-point. The search then went on from its low forms and hops in 288 sites with the Γ point. In all it took 88 relaxations and 38 bands in r²SCAN. r²SCAN's barrier is from single points on the deciding structures, at 520 eV with one mean-value k-point. Those runs were made earlier, and aren't among the times below.", "known_error": "It missed 5 measured barriers in oxides by 0.42 eV on average (at worst 1.16 too low).", "barrier_eV": 0.94}, {"method": "HSE06", "program": "dft", "how": "r²SCAN's value, plus the change from r²SCAN to HSE06 in self-consistent single points, in 96 sites at 520 eV with one mean-value k-point.", "known_error": "It missed 5 measured barriers in oxides by 0.44 eV on average (at worst 1.17 too low).", "barrier_eV": 0.93}, {"method": "RPA+ on r²SCAN's orbitals", "program": "dft", "how": "r²SCAN's value, plus the change from r²SCAN to exact exchange with random-phase correlation and a local short-range correction, evaluated once on r²SCAN's orbitals. That is for the whole cell of 96 sites at 500 eV, without the cores' correlation, at the one k-point (½, ½, 0).", "known_error": "It missed 5 measured barriers in oxides by 0.47 eV on average (at worst 1.16 too low). Another k-point moved its change by up to 0.24 eV in a test with a small gap, and by 0.03 or less in four others.", "barrier_eV": 1.0, "each_run_with_its_scf": ["71.0 minutes on 60 vCPUs, with 39 GiB", "39.9 minutes on 60 vCPUs, with 39 GiB"]}, {"method": "RPA+ on HSE06's orbitals", "program": "dft", "how": "HSE06's value, plus the change from HSE06 to exact exchange with random-phase correlation and a local short-range correction, evaluated once on HSE06's orbitals. That is for the whole cell of 96 sites at 500 eV, without the cores' correlation, at the one k-point (½, ½, 0).", "known_error": "It missed 5 measured barriers in oxides by 0.47 eV on average (at worst 1.16 too low). Other k-points moved its change by up to 0.05 eV in five hops in Si and Ge.", "barrier_eV": 1.0, "each_run_with_its_scf": ["85.7 minutes on 60 vCPUs, with 61 GiB", "79.7 minutes on 60 vCPUs, with 61 GiB"]}, {"method": "CCSD(T) embedded in RPA+", "program": "dft", "how": "The value in RPA+ on HSE06's orbitals, plus the change when coupled cluster with singles, doubles and perturbative triples replaces it for 58 electrons on and around 1 Ni and 5 O, in the same cell and at the same k-point. It keeps about 8 to 11 virtual natural orbitals for each occupied one, with an MP2 correction for more. The rest of the crystal stays in RPA+.", "known_error": "It missed 5 measured barriers in oxides by 0.46 eV on average (at worst 1.13 too low). A larger region or more virtual orbitals moved it by up to 0.03 eV in five simple closed-shell hops.", "barrier_eV": 1.02, "each_run_with_its_scf_and_rpa": ["152.4 minutes on 60 vCPUs, with 61 GiB", "94.1 minutes on 60 vCPUs, with 60 GiB"]}], "warnings_in_those_runs": {"correlation_precision": "With these settings, the correlated method runs partly below double precision."}, "structures": {"about": "r²SCAN's places in the smaller cell, in Å, of the atoms near the change, at the minimum and then at the saddle, where like atoms are paired by nearness. The saddle needn't lie beside the minimum, so the arrows needn't show a single hop, and an atom's periodic image may be nearer to the guest than the place that is shown. A star marks CCSD(T)'s region.", "unit_cell_ang": [[5.246, 0.0, 0.0], [0.0, 5.03, 0.0], [0.0, 0.0, 5.059]], "supercell_ang": [[10.493, 0.0, 0.0], [5.246, 10.061, 0.0], [5.246, 0.0, 10.118]], "atoms": ["Ni* 0.00 0.00 0.00 → -0.64 -0.34 0.95", "O* 1.23 -0.89 -1.00 → 1.14 -0.79 -0.89", "O* -0.24 -1.56 1.88 → -0.05 -1.73 1.98", "O* -0.97 1.21 1.11 → -1.21 1.44 0.97", "O* -0.85 1.26 -1.46 → -0.84 1.23 -1.44", "O* -1.50 -1.45 -0.78 → -1.51 -1.43 -0.73", "Hf 0.65 0.25 2.42 → 0.81 0.18 2.65", "Hf -2.51 0.27 -0.14 → -2.58 0.33 -0.24", "O -2.90 -0.73 1.70 → -2.93 -0.76 1.68", "Hf 0.27 -2.54 -0.08 → 0.31 -2.51 -0.11", "Hf 0.27 2.62 -0.12 → 0.23 2.58 -0.10", "O 1.73 1.76 1.19 → 1.63 1.63 1.21", "O 1.81 1.62 -1.41 → 1.79 1.63 -1.37", "Hf 0.61 0.29 -2.73 → 0.60 0.27 -2.65", "Hf 2.85 0.28 -0.10 → 2.84 0.26 -0.11", "Hf -2.03 -2.43 2.42 → -2.03 -2.44 2.42", "O 2.40 -0.72 1.73 → 2.43 -0.76 1.73", "O -0.79 1.23 3.65 → -0.75 1.26 3.64"]}, "run_times": ["r²SCAN single point, in the DFT code, 2 runs (97 atoms): 19 to 23 s each on 16 vCPUs (AMD EPYC).", "HSE06 single point, in the DFT code, 2 runs (97 atoms): 111 s each on 16 vCPUs (AMD EPYC).", "RPA+ single point on r²SCAN's orbitals, in the DFT code, 2 runs (97 atoms): 2,397 to 4,260 s each on 60 vCPUs (AMD EPYC, Intel Xeon).", "RPA+ single point on HSE06's orbitals, in the DFT code, 2 runs (97 atoms): 4,782 to 5,144 s each on 60 vCPUs (Intel Xeon).", "CCSD(T) within RPA+ single point on HSE06's orbitals, in the DFT code, 2 runs (97 atoms): 5,649 to 9,147 s each on 60 vCPUs (AMD EPYC, Intel Xeon)."]}